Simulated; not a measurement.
{"formula": "Gd4OsCl4", "space_group": "C2/c", "property": "refractive index and optical absorption", "method": {"name": "r²SCAN+rVV10 by independent particles, moved to HSE06's gap, without excitons, local fields, phonons or spin–orbit coupling", "program": "dft", "known_error": "We have no test on magnets, and in our tests on 54 other crystals with direct gaps over 1.2 eV, it missed the refractive index measured below the gap by 3% on average."}, "notes": ["In a magnet one shift for all transitions is crude, and those within an ion's own shell, which colour many such crystals, are missing. If p, d or f levels of Os form a band edge, spin–orbit coupling mixes them, which can brighten a weak or forbidden transition, though not one that parity forbids, and can shrink the spread between polarisations. r²SCAN+rVV10 misplaces the f levels of Gd, so the transitions from or to them are unreliable.", "Spin–orbit coupling, which is left out, narrows the band gap by an estimated 0.09 eV, and may move the onsets by as much.", "The onsets share the error of HSE06's gap. In our tests on 13 compounds of Ru, Rh or Os without moments, to which it gave under 2.3 eV, HSE06's gap was always wider than the measured one, by 0.35 eV on average.", "Coordinates of k are in the reciprocal axes of the conventional cell.", "The remaining notes are on the crystal's structure and ground state.", "A non-collinear magnetic order, of which none was calculated, may be lower.", "r²SCAN+rVV10 can choose the wrong magnetic order, or give one to a crystal that really has none."], "caution": "The crystal's structure or ground state is in some doubt; see the notes after the results.", "structure": {"cell": {"a": 12.259, "b": 12.07, "c": 6.515, "beta": 90.3}, "sites": [["Gd", "8f", 0.0771, 0.1838, 0.4879], ["Gd", "8f", 0.1813, 0.0776, 0.007], ["Os", "4e", 0, 0.9942, 0.25], ["Cl", "8f", 0.1189, 0.3018, 0.0919], ["Cl", "8f", 0.1992, 0.3846, 0.593]], "relaxed_in": "r²SCAN+rVV10", "starting_structure": "a guess, made by putting other elements into another crystal's structure, and relaxing or resizing it with learned potentials"}, "values": {"refractive_index_at_long_wavelengths": 2.97, "electronic_permittivity": 8.8, "refractive_index_at_589_nm": 3.49, "refractive_index_at_589_nm_by_polarisation": {"at 13° from a": 3.14, "along b": 3.3, "at 12° from c": 3.96}, "birefringence_at_long_wavelengths": 0.216, "birefringence_at_589_nm": 0.818, "abbe_number": null, "onset_of_direct_absorption_at_1_per_μm_eV": 1.16, "onset_above_band_gap_eV": 0.05, "onset_of_direct_absorption_at_10_per_μm_eV": 1.71, "direct_absorption_at_589_nm_per_μm": 24, "efficiency_of_an_ideal_solar_cell_0.5_μm_thick_by_direct_absorption_percent": 30.8}, "ground_state": {"method": "r²SCAN+rVV10", "program": "dft", "energy_above_hull_meV_per_atom": 0, "magnetic_order": "antiferromagnetic", "kind_of_order_is_decided_in_this_method": false}, "notes_on_the_results": {"notes": ["Every transition is moved up by 0.45 eV, which makes the least direct gap 1.11 eV, as in HSE06. That is also its band gap.", "The transition across r²SCAN+rVV10's least direct gap, at the zone-boundary point k = (0.5, 0.5, 0), is weak: its Kane energy 2|p|²/m is 0.02 eV, as a mean over polarisations. The first transition at that point whose mean Kane energy is 1 eV or more lies 1.77 eV higher.", "Some polarisation reaches 1 per μm at 1.13 eV, and at 1.36 eV all of them do, a spread of 0.23 eV. The first polarisation lies at 23° from c and the last at 11° from c, 34° apart.", "Up to 8 eV, the mean ε₂, smoothed by 0.1 eV, has peaks of 9.0 at 2.3 eV and 8.1 at 3.7 eV.", "Light of 589 nm lies above the direct gap, so the index there is the real part of a complex one, which we haven't tested and which can change fast with the wavelength. The mean index doesn't rise from 656 nm to 486, where it is 3.56 and 2.53, so it has no Abbe number.", "Sunlight (AM1.5G) offers 44.0 mA/cm² above the band gap of 1.11 eV, of which a film 500 nm thick on a mirror, with no reflection at its front, absorbs 41.0. With only the radiative loss of a perfect absorber with that gap, a film's efficiency would be 30.8%.", "The remaining notes are on the crystal's structure and ground state.", "The magnetic order is undecided, since the lowest states are too close to rank with confidence.", "The gap depends on the order: in r²SCAN+rVV10 and on the same k-points, another state, with a net moment of 7.0 μB per formula unit, has a gap that is 0.17 eV narrower.", "At its size, the gap in r²SCAN+rVV10 is typically 20 to 40% too narrow, by our tests, and can be under half the real one."]}, "run_times": {"this_property": ["HSE06 single point with band energies (18 atoms, 16 k-points, bands at 1 k-point, spin-polarised): 2.6 min on 16 vCPUs (Intel Xeon).", "HSE06 single point with band energies (18 atoms, 16 k-points, bands at 1 k-point, spin-polarised): 1.8 min on 32 vCPUs (Intel Xeon).", "PBEsol+U single point, 2 runs (18 atoms, 8 k-points, spin-polarised): 26 to 50 s each on 4 vCPUs (Intel Xeon).", "PBEsol+U search for the lowest filling of the orbitals (18 atoms, 8 k-points, spin-polarised, light settings): 1.8 min on 4 vCPUs (Intel Xeon).", "r²SCAN+rVV10 single point with independent-particle optics (18 atoms, 96 k-points, 48-point k-mesh for the optics, 309 bands, k·p interpolation between the k-points, spin-polarised): 5.0 min on 16 vCPUs (Intel Xeon).", "r²SCAN+rVV10 single point with independent-particle optics (18 atoms, 96 k-points, 1 k-point for the optics, 134 empty bands, spin-polarised): 6.0 min on 16 vCPUs (Intel Xeon).", "Together these used 4.8 vCPU-hours."]}}